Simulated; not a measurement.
{"formula": "Ba8MgAu2", "space_group": "C2/m", "property": "Mössbauer parameters", "of": {"nucleus": "197Au"}, "method": {"name": "r²SCAN", "program": "dft", "known_error": "Those of linear gold(I) were 11 to 38% too small, and those of square-planar gold(III) up to 1.9 mm/s off, most of all where the measured one is near zero."}, "notes": ["Spin–orbit coupling is left out, which can move the gradients at and beside Au. In our tests it moved some heavy elements' by next to nothing, and Bi's in Bi₂Se₃ by over half.", "The line was fitted to shifts from −1.47 to +2.45 mm/s, so one outside that range may be further off."], "values": {"sites": {"Au": {"isomer_shift_mm_per_s": null, "quadrupole_splitting_mm_per_s": -2.0, "Vzz_1e21_V_per_m2": -18.8, "asymmetry": 0.07, "Vzz_axis": "towards a neighbouring Ba"}}}, "structure": {"cell": {"a": 10.885, "b": 14.997, "c": 6.486, "beta": 103.17}, "sites": [["Ba", "4g", 0, 0.2558, 0], ["Ba", "4i", 0.3693, 0, 0.2175], ["Ba", "8j", 0.1883, 0.1364, 0.6005], ["Mg", "2a", 0, 0, 0], ["Au", "4h", 0, 0.3179, 0.5]], "relaxed_in": "r²SCAN", "starting_structure": "a calculated one from the Alexandria database"}, "ground_state": {"method": "r²SCAN", "program": "dft", "energy_above_hull_meV_per_atom": null, "magnetic_order": "none"}, "notes_on_the_results": {"notes": ["The parameters are for atoms at rest. Velocities are for the γ ray of 77.3 keV. The splitting has the sign of eQVzz, for the ground level's tabulated quadrupole moment Q of +547 mb (Stone, IAEA, INDC(NDS)-0833, 2021).", "At Au the isomer shift comes out as +7.06 mm/s.", "By Löwdin's projections in the DFT code, Au's d orbitals hold 9.68 electrons, and dxy + dx²−y² − (dxz + dyz)/2 − dz² is 0.00, with z along the axis of Vzz. These counts move charge from anions to cations, so they compare only between sites with like neighbours, and to about 0.03 electron. A positive imbalance makes Vzz more positive, but uneven p orbitals, which aren't counted, often outweigh it.", "The isomer shift is against a source in Pt, from the density at the nucleus by a straight line that is fitted to the measured shifts of 12 sites. It misses those by nearly a fifth of their range, so the shift isn't given as a value.", "The remaining notes are on the crystal's structure and ground state.", "We don't give the energy above the hull, which is in doubt."]}, "run_times": {"this_property": ["r²SCAN single point with electric field gradients (11 atoms, 360 k-points): 2.0 min on 4 vCPUs (Intel Xeon).", "r²SCAN single point with electric field gradients on a coarser k-mesh as a check (11 atoms, 200 k-points): 3.2 min on 4 vCPUs (Intel Xeon).", "r²SCAN single point (11 atoms, 200 k-points): 21 s on 16 vCPUs (AMD EPYC).", "Together these used 26 vCPU-minutes."]}}